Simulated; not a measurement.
{"formula": "Sb8S3", "space_group": "R-3m", "property": "plasma frequency and Fermi velocity", "method": {"name": "r²SCAN+rVV10", "program": "The DFT code and BoltzTraP2 26.3.1", "known_error": "In our tests on 28 metals, its plasma frequencies missed the measured ones by 13% in the median and were mostly too high, most of all in the magnets Fe and FeSn, at 1.7 and 2.6 times the measured."}, "caution": "Some of these results are doubtful; see the notes after them.", "structure": {"cell": {"a": 4.148, "c": 61.63}, "sites": [["Sb", "6c", 0, 0, 0.0873], ["Sb", "6c", 0, 0, 0.1795], ["Sb", "6c", 0, 0, 0.36], ["Sb", "6c", 0, 0, 0.4463], ["S", "3a", 0, 0, 0], ["S", "6c", 0, 0, 0.2854]], "relaxed_in": "r²SCAN+rVV10", "starting_structure": "a calculated one from the Alexandria database"}, "values": {"plasma_frequency_eV": null, "rms_fermi_velocity_1e5_m_per_s": null, "resistivity_times_mean_free_path_1e-16_ohm_m2": null}, "ground_state": {"method": "r²SCAN+rVV10", "program": "dft", "energy_above_hull_meV_per_atom": 59, "magnetic_order": "none"}, "notes_on_the_results": {"notes": ["The sums over the Fermi surface are at 300 K, without spin–orbit coupling. The plasma frequency is Drude's, unscreened. All electrons are taken to have one mean free path λ, which isn't calculated. Correlations that make electrons heavier are left out. The figures below failed a check, so they are only a guide, and aren't given as values.", "The plasma frequency is 1.11 eV in the ab plane and 0.89 along c, with a root mean square of 1.04. The root-mean-square velocity is 4.95 × 10⁵ m/s.", "The resistivity times λ is 222 × 10⁻¹⁶ Ω m² in the ab plane and 295 along c, with a harmonic mean of 242.", "These figures aren't settled: between the two densest k-meshes that were used, the lowest, the middle and the highest plasma frequency differ by 0.05, 0.08 and 0.08 eV, and their root mean square by 7%.", "A check of the slopes at some points suggests that the interpolation makes the plasma frequency about 3% too low.", "The remaining notes are on the crystal's structure and ground state.", "The ground state's bands, in r²SCAN+rVV10, touch or overlap only slightly, and that functional can close a real gap."]}, "run_times": {"this_property": ["r²SCAN+rVV10 single point with band energies, 20 runs (11 atoms, 100 k-points): from 7 s (bands at 32 k-points) to 76 s (bands at 1,776 k-points) on 16 vCPUs (AMD EPYC), summing to 16 min.", "BoltzTraP2, band interpolation and Boltzmann transport, 4 runs (11 atoms): from 2 s (4 bands, 32 irreducible k-points) to 12 s (5 bands, 1,500 irreducible k-points) on 4 vCPUs (AMD EPYC), summing to 19 s.", "BoltzTraP2, band interpolation and Boltzmann transport, 2 runs (11 atoms, 5 bands): 78 s (4,296 irreducible k-points) and 17 min (14,204 irreducible k-points) on 32 vCPUs.", "Together these used 14 vCPU-hours."]}}